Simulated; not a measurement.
{"formula": "Ti2Ta2Mo", "space_group": "C2/m", "property": "plasma frequency and Fermi velocity", "method": {"name": "r²SCAN", "program": "The DFT code and BoltzTraP2 26.3.1", "known_error": "In our tests on 28 metals, its plasma frequencies missed the measured ones by 13% in the median and were mostly too high, most of all in the magnets Fe and FeSn, at 1.7 and 2.6 times the measured."}, "notes": ["BoltzTraP2 interpolated the bands from 1700 irreducible k-points. The sums over the Fermi surface are at 300 K, without spin–orbit coupling. The plasma frequency is Drude's, unscreened. All electrons are taken to have one mean free path λ, which isn't calculated. Correlations that make electrons heavier are left out."], "structure": {"cell": {"a": 10.294, "b": 3.211, "c": 7.251, "beta": 134.62}, "sites": [["Ti", "4i", 0.2176, 0, 0.8062], ["Ta", "4i", 0.4098, 0, 0.6211], ["Mo", "2a", 0, 0, 0]], "relaxed_in": "r²SCAN", "starting_structure": "a calculated one from the Alexandria database"}, "values": {"plasma_frequency_eV": 4.73, "rms_fermi_velocity_1e5_m_per_s": 3.68, "resistivity_times_mean_free_path_1e-16_ohm_m2": 8.6, "lowest_plasma_frequency_eV": 3.84, "highest_plasma_frequency_eV": 5.93, "resistivity_times_mean_free_path_along_best_axis_1e-16_ohm_m2": 5.36, "resistivity_times_mean_free_path_along_worst_axis_1e-16_ohm_m2": 12.9}, "ground_state": {"method": "r²SCAN", "program": "dft", "energy_above_hull_meV_per_atom": 47, "magnetic_order": "none"}, "notes_on_the_results": {"notes": ["The plasma frequency is 5.93 eV along b, 4.13 at 7° from the normal to the bc plane and 3.84 at 7° from c, with a root mean square of 4.73. On their own k-mesh, these sums have 1.08 states per eV and atom at the Fermi level.", "The resistivity times λ is 5.36 × 10⁻¹⁶ Ω m² along b, 11.8 at 17° from the normal to the bc plane and 12.9 at 17° from c, with a harmonic mean of 8.60."]}, "run_times": {"this_property": ["r²SCAN single point with band energies, 3 runs (5 atoms, 576 k-points): from 20 s (bands at 248 k-points) to 26 s (bands at 320 k-points) on 4 vCPUs (AMD EPYC), summing to 69 s.", "r²SCAN single point with band energies, 2 runs (5 atoms, 576 k-points): 12 s (bands at 641 k-points) and 15 s (bands at 1,700 k-points) on 16 vCPUs (AMD EPYC).", "BoltzTraP2, band interpolation and Boltzmann transport, 3 runs (5 atoms, 7 bands): from 4 s (248 irreducible k-points) to 16 s (1,700 irreducible k-points) on 4 vCPUs (AMD EPYC), summing to 25 s.", "Together these used 13 vCPU-minutes."]}}